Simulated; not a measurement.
{"formula": "Sc3Ti2Zn3", "space_group": "Immm", "property": "altermagnetism and spin splitting", "method": {"name": "r²SCAN", "program": "dft", "known_error": "Its classing of a given order agreed with a second analysis for all 137 antiferromagnets in our tests, so it is as sure as the calculated order and structure."}, "notes": ["In the calculated order, spins are opposed in half of the Ti–Ti pairs at 2.89 Å and in all at 3.25 Å. The real crystal's pattern can be another.", "The remaining notes are on the crystal's structure and ground state.", "r²SCAN can give a metal moments that are too large, or that the real one lacks, and can choose the wrong order."], "caution": "The crystal's structure or ground state is in some doubt; see the notes after the results.", "structure": {"cell": {"a": 3.251, "b": 4.662, "c": 19.304}, "sites": [["Sc", "2a", 0, 0, 0], ["Sc", "4j", 0.5, 0, 0.3737], ["Ti", "4i", 0, 0, 0.2361], ["Zn", "2c", 0.5, 0.5, 0], ["Zn", "4j", 0.5, 0, 0.1224]], "relaxed_in": "r²SCAN", "starting_structure": "a calculated one from the Alexandria database"}, "values": {"is_altermagnet": false, "largest_spin_moment_within_a_sphere_μB": 0.65}, "ground_state": {"method": "r²SCAN", "program": "dft", "energy_above_hull_meV_per_atom": 60, "magnetic_order": "antiferromagnetic"}, "notes_on_the_results": {"notes": ["It isn't an altermagnet, since a translation takes one spin's atoms to the other's, which makes the two spins' bands the same at every k-point. None of the orders that were searched is one.", "The remaining notes are on the crystal's structure and ground state.", "In its magnetic order, a distortion strains the crystal by up to 0.2% and shifts atoms by up to 0.02 Å, which is averaged out in the structure that is given."]}}